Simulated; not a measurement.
{"formula": "NbV2Al", "space_group": "P4/mmm", "property": "relaxed structure and formation energy", "method": {"name": "r²SCAN", "program": "dft", "known_error": "On magnetic metals in our tests, it missed measured formation enthalpies by 0.08 eV per atom and volumes by 2% on average. Its competing phases and elements may have used any of our builds. Put on one zero, their energies agreed within 0.13 meV per atom in nine of ten, but about one magnetic run in fifty ended in another state."}, "notes": ["A learned potential took the relaxation's first steps, and DFT finished it. No distortion of lower symmetry was looked for, except any that an order of spins or orbitals brings, so the crystal may be unstable against one.", "The hull is built from a list of measured and predicted phases of these elements, in the same method. Most of those were relaxed by a learned potential and then loosely by DFT, which in a few left the potential's cell as it was.", "In our tests the cohesive energies of 22 transition metals missed by 0.4 eV per atom on average, and a compound carries its elements' errors in proportion.", "The states at the Fermi level are averaged over about 0.1 eV.", "The formation energy is relative to bcc Nb, bcc V and fcc Al.", "r²SCAN can give a metal moments that are too large, or that the real one lacks, and can choose the wrong order.", "r²SCAN's large moments on V made several metals' volumes over 5% too large in our tests."], "structure": {"cell": {"a": 4.342, "c": 3.293}, "sites": [["Nb", "1a", 0, 0, 0], ["V", "2e", 0, 0.5, 0.5], ["Al", "1c", 0.5, 0.5, 0]], "relaxed_in": "r²SCAN", "before_relaxation": {"source": "a calculated one from the Alexandria database", "space_group": "P4/mmm", "cell": {"a": 4.227, "c": 3.397}, "sites": [["Nb", "1a", 0, 0, 0], ["V", "2e", 0, 0.5, 0.5], ["Al", "1c", 0.5, 0.5, 0]]}}, "values": {"formation_energy_eV_per_atom": -0.258, "energy_above_hull_meV_per_atom": 76, "cohesive_energy_eV_per_atom": 5.1, "band_gap_eV": 0.0, "states_at_fermi_level_per_eV_per_atom": 0.24, "unenhanced_sommerfeld_coefficient_mJ_per_K2_per_mol_of_atoms": 0.56, "density_g_per_cm3": 5.93, "volume_Å3_per_atom": 15.52, "magnetic_order": "antiferromagnetic", "kind_of_order_is_decided_in_this_method": true, "net_moment_μB_per_formula_unit": 0.0, "dimensions_of_bonding": 3, "is_polar": false, "nearest_neighbours_Å": {"Nb–V": 2.72, "V–Al": 2.72}, "neighbours": {"Nb": "8 V at 2.72 Å, 4 Al at 3.07 Å and 2 Nb at 3.29 Å", "V": "4 Nb at 2.72 Å, 4 Al at 2.72 Å and 6 V (4 at 3.07 and 2 at 3.29 Å)", "Al": "8 V at 2.72 Å and 4 Nb at 3.07 Å"}, "shortest_distances_of_other_pairs_Å": {"Al–Al": 3.29}, "lowest_mixture_of_other_formulas": [{"formula": "V3Al", "space_group": "Fm-3m", "share_of_atoms": 0.571, "formation_energy_eV_per_atom": -0.278, "structure_is_from": "our own calculations"}, {"formula": "Nb2Al", "space_group": "P4_2/mnm", "share_of_atoms": 0.321, "formation_energy_eV_per_atom": -0.349, "structure_is_from": "the Materials Project"}, {"formula": "NbV2", "space_group": "P6_3/mmc", "share_of_atoms": 0.107, "formation_energy_eV_per_atom": -0.063, "structure_is_by_analogy": true}], "energy_above_that_mixture_meV_per_atom": 19}, "notes_on_the_results": {"notes": ["The crystal lies 76 meV per atom above another structure of this formula, one built by analogy with a form of Mn₂NbAl, in space group Fm-3m. That structure has a formation energy of −0.335 eV per atom and 15.5 Å³ per atom, and is listed with 4 atoms in its primitive cell. On its own mesh of k-points, that structure's gap is 0.8 eV in r²SCAN (a full calculation may find another magnetic order, and a gap that differs by about 1 eV).", "Its electrons could fill whole bands, but these overlap the next by at least 0.93 eV."]}, "run_times": {"relaxation_and_ground_state": ["The learned potential PET-OMat, first guess at the structure, which DFT may not use (4 atoms): 8 s on 4 vCPUs (AMD EPYC).", "r²SCAN single point, 18 runs: from 6 s (4 atoms, 144 k-points, spin-polarised) to 23 s (8 atoms, 384 k-points, spin-polarised, light settings) on 4 vCPUs (AMD EPYC), summing to 4.3 min.", "r²SCAN relaxation, 2 runs (4 atoms): 9 s (588 k-points, 6 steps) and 11 s (600 k-points, 5 steps) on 4 vCPUs (AMD EPYC).", "r²SCAN relaxation, 2 runs: 7 s (4 atoms, 3,388 k-points, 4 steps) and 13 s (8 atoms, 384 k-points, spin-polarised, 6 steps) on 16 vCPUs (AMD EPYC).", "r²SCAN single point with band energies (8 atoms, 720 k-points, bands at 179 k-points, spin-polarised): 13 s on 16 vCPUs (AMD EPYC).", "Together these used 28 vCPU-minutes."]}}